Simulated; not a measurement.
{"formula": "Sc2RuAl3", "space_group": "P6_3/mmc", "property": "vacancy", "of": {"defect": "Al vacancy", "charge": 0}, "method": {"name": "r²SCAN supercell, relaxed in a fixed cell", "program": "dft", "known_error": "In 25 pure metals the vacancy's energy was 0.3 eV from the measured one on average and up to 1.1 eV off; no alloy or metallic compound was checked, and of magnetic compounds only two oxides, whose O vacancies were 0.3 and 0.9 eV too high."}, "notes": ["It is in a ferromagnetic supercell of 48 atoms that repeats every 10.0 Å.", "In the compound the chemical potential of Al is at most its element's, and wherever it is lower, the vacancy costs less by as much."], "caution": "The crystal's structure or ground state is in some doubt; see the notes after the results.", "values": {"formation_energy_with_its_atom_put_in_its_element_eV": 2.67, "the_same_with_no_atom_moved_eV": 2.78, "element_as": "fcc Al (space group Fm-3m)", "change_of_net_moment_muB": -0.4}, "structure": {"cell": {"a": 5.281, "c": 8.528}, "sites": [["Sc", "4f", "1/3", "2/3", 0.0546], ["Ru", "2a", 0, 0, 0], ["Al", "6h", 0.8353, 0.6706, 0.25]], "relaxed_in": "r²SCAN", "starting_structure": "a calculated one from the Materials Project"}, "ground_state": {"method": "r²SCAN", "program": "dft", "energy_above_hull_meV_per_atom": 0, "magnetic_order": "ferromagnetic", "kind_of_order_is_decided_in_this_method": false}, "notes_on_the_results": {"notes": ["Relaxing moves the nearest atoms: 4 Al by 0.07 Å inwards on average; 2 Ru by 0.02 Å outwards; 6 Sc by 0.04 Å outwards on average.", "A learned potential (PET-OMat) gave DFT its first guess, and found no other low minimum by pushing the atoms around this vacancy.", "The remaining notes are on the crystal's structure and ground state.", "The magnetic order is undecided, since the lowest states are too close to rank with confidence. DFT often gives a metal weak moments that the real one lacks, so this one's may not be real."]}, "run_times": {"this_property": ["The learned potential PET-OMat, relaxations of a supercell with a vacancy (47 atoms, 1 defect position): 29 s on 16 vCPUs (AMD EPYC).", "r²SCAN relaxation in a fixed cell, 2 runs (3×3×3 k-mesh, spin-polarised, 4 steps): 95 s (47 atoms) and 1.9 min (48 atoms) on 16 vCPUs (AMD EPYC).", "r²SCAN single point, 3 runs (spin-polarised): from 43 s (12 atoms, 864 k-points) to 7.4 min (47 atoms, 6×6×6 k-mesh) on 16 vCPUs, summing to 10 min.", "r²SCAN single point (12 atoms, 108 k-points, spin-polarised): 23 s on 4 vCPUs (AMD EPYC).", "Together these used 3.7 vCPU-hours.", "Its runs, timed or not, include those on the perfect crystal, but not any shared ones behind its element's energy."]}}